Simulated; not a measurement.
{"formula": "FeAl", "space_group": "Cmmm", "property": "altermagnetism and spin splitting", "method": {"name": "r²SCAN", "program": "dft", "known_error": "Its classing of a given order agreed with a second analysis for all 137 antiferromagnets in our tests, so it is as sure as the calculated order and structure."}, "notes": ["The remaining notes are on the crystal's structure and ground state.", "r²SCAN puts the magnetic metals Cr, Fe and Co too low in energy beside many of their compounds, so one that has been made can seem unstable, most of all where that element is among its competing phases.", "r²SCAN can give a metal moments that are too large, or that the real one lacks, and can choose the wrong order."], "caution": "The crystal's structure or ground state is in some doubt; see the notes after the results.", "structure": {"cell": {"a": 3.849, "b": 11.851, "c": 3.356}, "sites": [["Fe", "2a", 0, 0, 0], ["Fe", "4j", 0, 0.1589, 0.5], ["Al", "2c", 0.5, 0, 0.5], ["Al", "4i", 0, 0.3274, 0]], "relaxed_in": "r²SCAN", "starting_structure": "a calculated one from the Alexandria database"}, "values": {"is_altermagnet": false, "largest_spin_moment_within_a_sphere_μB": 2.57}, "measured": ["Measured on AlFe (Pm-3m): ordered moment 0 μB (for Fe)."], "ground_state": {"method": "r²SCAN", "program": "dft", "energy_above_hull_meV_per_atom": 16, "magnetic_order": "antiferromagnetic"}, "notes_on_the_results": {"notes": ["In the calculated order, spins are parallel out to 2.52 Å, and opposed in half of the Fe2–Fe2 pairs at 2.89 Å and in none of the Fe1–Fe1 pairs at 3.36 Å. An element's sites are numbered as they come in the structure. The real crystal's pattern can be another.", "It isn't an altermagnet, since a translation takes one spin's atoms to the other's, which makes the two spins' bands the same at every k-point. None of the orders that were searched is one.", "The remaining notes are on the crystal's structure and ground state.", "The crystal's relaxation moved far from the starting structure.", "In its magnetic order, a distortion strains the crystal by up to 0.9% and shifts atoms by up to 0.03 Å, which is averaged out in the structure that is given."]}}